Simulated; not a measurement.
{"formula": "LiInCl4", "space_group": "C2/m", "property": "band gap", "method": {"name": "HSE06, without phonons or spin–orbit coupling, but for the values that name the coupling", "program": "dft"}, "notes": ["HSE06's band edges were sought on its k-mesh, at points where the ground state's bands lie at or near their edges, and where its own levels pointed to a narrower gap. So a place that symmetry doesn't fix is usually taken from those bands, and is only rough.", "Coordinates of k are in the reciprocal axes of the conventional cell."], "caution": "The crystal's structure or ground state is in some doubt; see the notes after the results.", "structure": {"cell": {"a": 13.342, "b": 3.727, "c": 6.327, "beta": 118.89}, "sites": [["Li", "2a", 0, 0, 0], ["In", "2d", 0, 0.5, 0.5], ["Cl", "4i", 0.1252, 0, 0.4641], ["Cl", "4i", 0.3855, 0, 0.0602]], "relaxed_in": "r²SCAN+rVV10", "starting_structure": "a calculated one from the Alexandria database"}, "values": {"band_gap_eV": 4.56, "gap_type": "indirect, but nearly direct", "valence_top_at": "near k = (0.04, 0.11, −0.29)", "conduction_bottom_at": "Γ", "least_direct_gap_eV": 4.57, "least_direct_gap_at": "Γ", "band_gap_with_spin_orbit_eV": 4.56}, "ground_state": {"method": "r²SCAN+rVV10", "program": "dft", "energy_above_hull_meV_per_atom": 8, "band_gap_eV": 3.71, "magnetic_order": "none"}, "notes_on_the_results": {"notes": ["Spin–orbit coupling doesn't change the gap in r²SCAN on this structure, and so is taken not to change HSE06's.", "The remaining notes are on the crystal's structure and ground state.", "Learned potentials relaxed some other structures of this formula and put them higher, and DFT didn't calculate them, so one may still be lower."], "on_the_method": {"known_error": "In our tests on ten ionic halides to which it gave 4 to 6 eV, HSE06 was 1.1 to 2.6 eV narrower than the measured band gap."}}, "run_times": {"this_property": ["HSE06 single point with band energies (6 atoms, 45 k-points, bands at 8 k-points): 6 s on 16 vCPUs (AMD EPYC).", "r²SCAN single point, 2 runs (6 atoms): 7 s (72 k-points) and 14 s (288 k-points) on 4 vCPUs (Intel Xeon).", "r²SCAN single point with band energies, 3 runs (6 atoms, 72 k-points): from 9 s (bands at 15 k-points) to 16 s (bands at 113 k-points) on 4 vCPUs (Intel Xeon), summing to 35 s.", "r²SCAN+SOC single point with band energies (6 atoms, 72 k-points, with a search for the band edges over many further k-points): 6 s on 16 vCPUs (AMD EPYC).", "Together these used 6.9 vCPU-minutes.", "Of these, the runs added for a study of the band edges with spin–orbit coupling (methods run: r²SCAN, r²SCAN+SOC) used 5.3 vCPU-minutes.", "A calculation may also rest on runs that weren't added for it."]}}